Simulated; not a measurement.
{"formula": "Y5Co4", "space_group": "C2/m", "property": "orbital make-up of the electronic states", "method": {"name": "r²SCAN, with Löwdin's projections of the states", "program": "our DFT code", "known_error": "In our tests on 61 crystals, our DFT code and VASP agreed within 0.05 eV on a centre and 1 point on a share nine times in ten, but another choice of orbitals often changes a share by 10 to 60% of itself, and typically moves a centre by 0.1 eV, or by 0.3 for an early metal's d and 0.7 for a metal's p."}, "notes": ["Our DFT code projects the states on free atoms' orbitals, made orthogonal by Löwdin's method, and our own script averages over energy, so counts and shares are approximate.", "A shell's centre is the mean energy of the middle 80% of its filled states, over all its element's atoms, and its marks are the means around their 10% and 90% points. Its count includes its share of the bonds, so a formally empty shell has one too.", "Energies are from the Fermi level, and states are counted down to −12 eV, or −17 for Y 4d. A shell may have gaps between its marks, so its centre is a mean and needn't be a level. Weight in a distant band can pull a mark far out, and the centre too.", "Densities of states are of both spins, and are converged to about 5%, except beside narrow peaks and in dips. Those at the Fermi level are averaged over about 0.1 eV, so beside a steep edge they take in its tail.", "The rest of the states lies in shells that aren't named, such as most elements' outer s, or in no orbital, as between the atoms. Most metals' empty p shells aren't projected on, so their neighbours' counts and shares take in part of that weight.", "The d shell of Y is wide enough to take in part of the neighbours' states, so its weight in the filled states and at the Fermi level can be too high.", "The remaining notes are on the crystal's structure and ground state.", "r²SCAN puts the magnetic metals Cr, Fe and Co too low in energy beside many of their compounds, so one that has been made can seem unstable, most of all where that element is among its competing phases.", "r²SCAN can give a metal moments that are too large, or that the real one lacks, and can choose the wrong order."], "caution": "The crystal's structure or ground state is in some doubt; see the notes after the results.", "structure": {"cell": {"a": 10.606, "b": 4.173, "c": 9.501, "beta": 110.38}, "sites": [["Y", "2a", 0, 0, 0], ["Y", "4i", 0.1109, 0, 0.3952], ["Y", "4i", 0.2364, 0, 0.8227], ["Co", "4i", 0.4134, 0, 0.3901], ["Co", "4i", 0.4567, 0, 0.1773]], "relaxed_in": "r²SCAN", "starting_structure": "a calculated one from the Alexandria database"}, "values": {"filled_shells": {"Y 4d": {"electrons_per_atom": 2.1, "centre_eV": -1.74, "lower_mark_eV": -3.4, "upper_mark_eV": -0.4}, "Co 3d": {"electrons_per_atom": 7.9, "centre_eV": -2.1, "lower_mark_eV": -3.5, "upper_mark_eV": -0.8}}, "states_at_the_fermi_level_per_eV_per_atom": 0.55, "mean_states_per_eV_per_atom_in_ranges_from_the_fermi_level": {"−1.5 to 0 eV": 1.08, "−0.3 to 0 eV": 0.56, "0 to 0.3 eV": 0.77, "0 to 1.5 eV": 1.21}, "shares_at_the_fermi_level_percent": {"Y 4d": 53, "Co 3d": 30, "the rest": 17}, "states_at_the_fermi_level_per_eV_per_atom_of_its_element": {"Y 4d": 0.52, "Co 3d": 0.37}}, "ground_state": {"method": "r²SCAN", "program": "our DFT code", "energy_above_hull_meV_per_atom": 66, "magnetic_order": "antiferromagnetic"}, "notes_on_the_results": {"notes": ["Within 1.5 eV of the Fermi level the density of states, per eV and atom and averaged over about 0.1 eV, is highest (1.48) at −1.00 eV. Within 1.5 eV of the Fermi level it is lowest (0.48) at −0.10 eV.", "The remaining notes are on the crystal's structure and ground state.", "In its magnetic order, a distortion strains the crystal by up to 0.7% and shifts atoms by up to 0.02 Å, which is averaged out in the structure that is given."]}, "run_times": {"this_property": ["Our DFT code, r²SCAN single point with density of states (18 atoms, 140 k-points, 936-point k-mesh for the density of states, spin-polarised): 7.4 min on 16 vCPUs (AMD EPYC)."]}}